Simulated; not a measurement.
{"formula": "Fe2TeO6", "space_group": "P4_2/mnm", "property": "orbital make-up of the electronic states", "method": {"name": "r²SCAN+U (U = 2.5 eV on Fe), with Löwdin's projections of the states", "program": "our DFT code", "known_error": "In our tests on eleven compounds of Cr to Ni, VASP's U, which acts on other orbitals than our DFT code's, gave the d states 1 to 9 points more of the valence edge, in one made the lowest empty state another band's, and moved the d states' centre up by up to 0.4 eV and the anion's p down by up to 0.6 in the five where those were compared, while another choice of orbitals often changes a share by 10 to 60% of itself."}, "notes": ["Our DFT code projects the states on free atoms' orbitals, made orthogonal by Löwdin's method, and our own script averages over energy, so counts and shares are approximate.", "A shell's centre is the mean energy of the middle 80% of its filled states, over all its element's atoms, and its marks are the means around their 10% and 90% points. Its count includes its share of the bonds, so a formally empty shell has one too.", "What a shell has below the lowest energy that is counted, as in the 2s bands of N, O and F, is left out, so its count can be short.", "Energies are from the valence-band top, and states are counted down to −12 eV, or −17 for Te 5s. A shell may have gaps between its marks, so its centre is a mean and needn't be a level. Weight in a distant band can pull a mark far out, and the centre too.", "The U lowers the filled states of the shell that it acts on and raises the empty ones, so these figures depend on its size.", "The shares of the highest filled and the lowest empty state are means over any states that are degenerate with them. Those within 0.3 eV can differ, since a flatter band nearby can outweigh that state.", "The rest of the states lies in shells that aren't named, such as most elements' outer s, or in no orbital, as between the atoms. Most metals' empty p shells aren't projected on, so their neighbours' counts and shares take in part of that weight.", "These states are calculated without spin–orbit coupling, which would split Te 5p.", "The remaining notes are on the crystal's structure and ground state.", "In our tests on oxides, the gap in r²SCAN with a U missed measured ones by 0.5 eV on average, and was about as often too wide as too narrow.", "r²SCAN+U can choose the wrong magnetic order, or give one to a crystal that really has none."], "values": {"filled_shells": {"Fe 3d": {"electrons_per_atom": 5.6, "centre_eV": -5.74, "lower_mark_eV": -7.2, "upper_mark_eV": -1.8}, "Te 5s": {"electrons_per_atom": 0.7, "centre_eV": -10.02, "lower_mark_eV": -10.3, "upper_mark_eV": -7.5}, "Te 5p": {"electrons_per_atom": 1.2, "centre_eV": -5.8, "lower_mark_eV": -7.4, "upper_mark_eV": -3.3}, "O 2p": {"electrons_per_atom": 5.1, "centre_eV": -2.87, "lower_mark_eV": -6.5, "upper_mark_eV": -0.7}}, "shares_within_0.3_eV_of_the_valence_band_top_percent": {"O 2p": 85, "Fe 3d": 12, "the rest": 2}, "shares_within_0.3_eV_of_the_conduction_band_bottom_percent": {"Fe 3d": 80, "O 2p": 10, "Te 5s": 7, "the rest": 2}, "shares_of_the_highest_filled_state_percent": {"O 2p": 99}, "shares_of_the_lowest_empty_state_percent": {"Fe 3d": 72, "O 2p": 13, "Te 5s": 11, "the rest": 4}}, "structure": {"cell": {"a": 4.618, "c": 9.125}, "sites": [["Fe", "4e", 0, 0, 0.3348], ["Te", "2a", 0, 0, 0], ["O", "4f", 0.2961, 0.2961, 0], ["O", "8j", 0.3077, 0.3077, 0.3396]], "relaxed_in": "r²SCAN+U (U = 2.5 eV on Fe)", "starting_structure": "a measured one from the Crystallography Open Database"}, "ground_state": {"method": "r²SCAN+U", "program": "our DFT code", "energy_above_hull_meV_per_atom": 0, "magnetic_order": "antiferromagnetic"}, "run_times": {"this_property": ["Our DFT code, r²SCAN+U single point with density of states (18 atoms, 108 k-points, 864-point k-mesh for the density of states, spin-polarised): 66 s on 16 vCPUs (AMD EPYC)."]}}